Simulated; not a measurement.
{"series": "As on C in 4H-SiC", "what_changes": "the dopant's concentration, and with it the shape of its ordered array", "about": "These values are gathered from the members' own records, and the series may have further members that aren't given here. A pair of members is compared in the methods that have both. The methods disagree on it if two put it in opposite orders, each by more than any stated margin, and it's otherwise too close to tell if one is within that margin. Signs are counted likewise. A percentage is null where the mean size is within the margin. Agreement between methods doesn't show that they're right.", "quantities": [{"quantity": "free electrons for each dopant, with holes negative", "methods_and_checks": ["Plane-wave PAW calculations in VASP 6.6.1 (our patched build) of ordered supercells with the undoped lattice, on r²SCAN's structures (with rVV10 in a layered host), with no spin–orbit coupling. Our own script unfolds their bands onto the host's."], "members": [{"member": "0.781% of the C sites (3.8×10²⁰ cm⁻³)", "note": "It takes the site C 2b, beside 4 Si (hexagonal). Another site or form lies close, and the other methods might prefer it. In r²SCAN and TASK it mixes so much with the band that its mass is rough.", "r²SCAN": 1.0, "TASK": 1.0, "LAK": 1.0}, {"member": "1.56% of the C sites (7.6×10²⁰ cm⁻³)", "note": "It takes the site C 2b, beside 4 Si (hexagonal). Another site or form lies close, and the other methods might prefer it. In HSE06, r²SCAN, TASK and LAK its effect on the Fermi level is uncertain.", "HSE06": 1.0, "r²SCAN": 1.0, "TASK": 1.0, "LAK": 1.0}, {"member": "2.08% of the C sites (1.0×10²¹ cm⁻³)", "note": "It takes the site C 2b, beside 4 Si (hexagonal). Another site or form lies close, and the other methods might prefer it. In HSE06, r²SCAN, TASK and LAK its effect on the Fermi level is uncertain.", "HSE06": 1.0, "r²SCAN": 1.0, "TASK": 1.0, "LAK": 1.0}, {"member": "2.78% of the C sites (1.3×10²¹ cm⁻³)", "note": "It takes the site C 2b, beside 4 Si (hexagonal). Another site or form lies close, and the other methods might prefer it.", "HSE06": 1.0, "r²SCAN": 1.0, "TASK": 1.0, "LAK": 1.0}, {"member": "6.25% of the C sites (3.0×10²¹ cm⁻³)", "note": "It takes the site C 2b, beside 4 Si (hexagonal). Another site or form lies close, and the other methods might prefer it. In HSE06, r²SCAN, TASK and LAK its carriers are neither clearly free nor clearly bound. In HSE06, r²SCAN, TASK and LAK a band edge isn't well defined."}], "agreement": {"margin": 0.15, "all methods": {"on_each_member's_sign": {"agree": 4, "disagree": 0}, "on_each_pair's_order": {"agree": 0, "disagree": 0, "too_close_to_tell": 6}}, "TASK against r²SCAN": {"on_each_member's_sign": {"agree": 4, "disagree": 0}, "on_each_pair's_order": {"agree": 0, "disagree": 0, "too_close_to_tell": 6}, "mean_difference": 0.0, "mean_absolute_difference_as_percent_of_the_mean_size": 0.0, "mean_absolute_difference_in_changes_between_members_as_percent_of_their_mean_size": null}, "LAK against r²SCAN": {"on_each_member's_sign": {"agree": 4, "disagree": 0}, "on_each_pair's_order": {"agree": 0, "disagree": 0, "too_close_to_tell": 6}, "mean_difference": 0.0, "mean_absolute_difference_as_percent_of_the_mean_size": 0.0, "mean_absolute_difference_in_changes_between_members_as_percent_of_their_mean_size": null}, "HSE06 against r²SCAN": {"on_each_member's_sign": {"agree": 3, "disagree": 0}, "on_each_pair's_order": {"agree": 0, "disagree": 0, "too_close_to_tell": 3}, "mean_difference": 0.0, "mean_absolute_difference_as_percent_of_the_mean_size": 0.0, "mean_absolute_difference_in_changes_between_members_as_percent_of_their_mean_size": null}}}, {"quantity": "the change in the gap between the host's band edges, at the undoped lattice, in eV", "methods_and_checks": ["Plane-wave PAW calculations in VASP 6.6.1 (our patched build) of ordered supercells with the undoped lattice, on r²SCAN's structures (with rVV10 in a layered host), with no spin–orbit coupling. Our own script unfolds their bands onto the host's. None of these functionals has the carriers' dynamical screening, which narrows a real doped crystal's gap, and only the hybrid has part of their exchange. The gap's narrowing by carriers missed our check: for Si in β-Ga₂O₃ and Zn in GaAs, HSE06 gave only about 12% of that inferred from measurements, and the meta-GGAs about 5%. For 11 isovalent dopants in tetrahedral hosts and In₂O₃, HSE06's change of gap, with the lattice free, always had the measured sign, and a median error of 0.02 eV, or 18% (15 to 34% in the meta-GGAs). It missed our check on the differences between one host's dopants. The array's shape matters. For 147 dopants in two shapes of cell, scaled to one concentration, r²SCAN's change of gap differed by a median of 0.012 eV (28% of it), and for one in ten by over 0.04 eV, or more than its own size. The edges are the host's own, at Γ and at M, and each is the mean of any states that the dopant splits, at one k-point of the cell. Its own states, a split-off one or another valley may lie further into the gap."], "members": [{"member": "0.781% of the C sites (3.8×10²⁰ cm⁻³)", "note": "It takes the site C 2b, beside 4 Si (hexagonal). Another site or form lies close, and the other methods might prefer it. In r²SCAN and TASK it mixes so much with the band that its mass is rough.", "r²SCAN": -0.065, "TASK": -0.078, "LAK": -0.08}, {"member": "1.56% of the C sites (7.6×10²⁰ cm⁻³)", "note": "It takes the site C 2b, beside 4 Si (hexagonal). Another site or form lies close, and the other methods might prefer it. In HSE06, r²SCAN, TASK and LAK its effect on the Fermi level is uncertain.", "HSE06": -0.129, "r²SCAN": -0.107, "TASK": -0.131, "LAK": -0.136}, {"member": "2.08% of the C sites (1.0×10²¹ cm⁻³)", "note": "It takes the site C 2b, beside 4 Si (hexagonal). Another site or form lies close, and the other methods might prefer it. In HSE06, r²SCAN, TASK and LAK its effect on the Fermi level is uncertain.", "HSE06": -0.139, "r²SCAN": -0.112, "TASK": -0.14, "LAK": -0.148}, {"member": "2.78% of the C sites (1.3×10²¹ cm⁻³)", "note": "It takes the site C 2b, beside 4 Si (hexagonal). Another site or form lies close, and the other methods might prefer it.", "HSE06": -0.284, "r²SCAN": -0.225, "TASK": -0.27, "LAK": -0.285}, {"member": "6.25% of the C sites (3.0×10²¹ cm⁻³)", "note": "It takes the site C 2b, beside 4 Si (hexagonal). Another site or form lies close, and the other methods might prefer it. In HSE06, r²SCAN, TASK and LAK its carriers are neither clearly free nor clearly bound. In HSE06, r²SCAN, TASK and LAK a band edge isn't well defined."}], "agreement": {"margin": 0.01, "all methods": {"on_each_member's_sign": {"agree": 4, "disagree": 0}, "on_each_pair's_order": {"agree": 5, "disagree": 0, "too_close_to_tell": 1}}, "TASK against r²SCAN": {"on_each_member's_sign": {"agree": 4, "disagree": 0}, "on_each_pair's_order": {"agree": 5, "disagree": 0, "too_close_to_tell": 1}, "mean_difference": -0.0275, "mean_absolute_difference_as_percent_of_the_mean_size": 21.6, "mean_absolute_difference_in_changes_between_members_as_percent_of_their_mean_size": 20.6}, "LAK against r²SCAN": {"on_each_member's_sign": {"agree": 4, "disagree": 0}, "on_each_pair's_order": {"agree": 5, "disagree": 0, "too_close_to_tell": 1}, "mean_difference": -0.035, "mean_absolute_difference_as_percent_of_the_mean_size": 27.5, "mean_absolute_difference_in_changes_between_members_as_percent_of_their_mean_size": 29.3}, "HSE06 against r²SCAN": {"on_each_member's_sign": {"agree": 3, "disagree": 0}, "on_each_pair's_order": {"agree": 2, "disagree": 0, "too_close_to_tell": 1}, "mean_difference": -0.036, "mean_absolute_difference_as_percent_of_the_mean_size": 24.3, "mean_absolute_difference_in_changes_between_members_as_percent_of_their_mean_size": 31.4}}}, {"quantity": "the change in the gap once the lattice is free, in eV", "methods_and_checks": ["Plane-wave PAW calculations in VASP 6.6.1 (our patched build) of ordered supercells with the undoped lattice, on r²SCAN's structures (with rVV10 in a layered host), with no spin–orbit coupling. Our own script unfolds their bands onto the host's. None of these functionals has the carriers' dynamical screening, which narrows a real doped crystal's gap, and only the hybrid has part of their exchange. The gap's narrowing by carriers missed our check: for Si in β-Ga₂O₃ and Zn in GaAs, HSE06 gave only about 12% of that inferred from measurements, and the meta-GGAs about 5%. For 11 isovalent dopants in tetrahedral hosts and In₂O₃, HSE06's change of gap, with the lattice free, always had the measured sign, and a median error of 0.02 eV, or 18% (15 to 34% in the meta-GGAs). It missed our check on the differences between one host's dopants. The array's shape matters. For 147 dopants in two shapes of cell, scaled to one concentration, r²SCAN's change of gap differed by a median of 0.012 eV (28% of it), and for one in ten by over 0.04 eV, or more than its own size. The edges are the host's own, at Γ and at M, and each is the mean of any states that the dopant splits, at one k-point of the cell. Its own states, a split-off one or another valley may lie further into the gap. To that is added the undoped host's change of gap, in r²SCAN, under the strain that would free the doped cell."], "members": [{"member": "0.781% of the C sites (3.8×10²⁰ cm⁻³)", "note": "It takes the site C 2b, beside 4 Si (hexagonal). Another site or form lies close, and the other methods might prefer it. In r²SCAN and TASK it mixes so much with the band that its mass is rough.", "r²SCAN": -0.069, "TASK": -0.082, "LAK": -0.084}, {"member": "1.56% of the C sites (7.6×10²⁰ cm⁻³)", "note": "It takes the site C 2b, beside 4 Si (hexagonal). Another site or form lies close, and the other methods might prefer it. In HSE06, r²SCAN, TASK and LAK its effect on the Fermi level is uncertain.", "HSE06": -0.135, "r²SCAN": -0.113, "TASK": -0.137, "LAK": -0.142}, {"member": "2.08% of the C sites (1.0×10²¹ cm⁻³)", "note": "It takes the site C 2b, beside 4 Si (hexagonal). Another site or form lies close, and the other methods might prefer it. In HSE06, r²SCAN, TASK and LAK its effect on the Fermi level is uncertain.", "HSE06": -0.148, "r²SCAN": -0.121, "TASK": -0.149, "LAK": -0.157}, {"member": "2.78% of the C sites (1.3×10²¹ cm⁻³)", "note": "It takes the site C 2b, beside 4 Si (hexagonal). Another site or form lies close, and the other methods might prefer it.", "HSE06": -0.296, "r²SCAN": -0.237, "TASK": -0.283, "LAK": -0.298}, {"member": "6.25% of the C sites (3.0×10²¹ cm⁻³)", "note": "It takes the site C 2b, beside 4 Si (hexagonal). Another site or form lies close, and the other methods might prefer it. In HSE06, r²SCAN, TASK and LAK its carriers are neither clearly free nor clearly bound. In HSE06, r²SCAN, TASK and LAK a band edge isn't well defined."}], "agreement": {"margin": 0.01, "all methods": {"on_each_member's_sign": {"agree": 4, "disagree": 0}, "on_each_pair's_order": {"agree": 5, "disagree": 0, "too_close_to_tell": 1}}, "TASK against r²SCAN": {"on_each_member's_sign": {"agree": 4, "disagree": 0}, "on_each_pair's_order": {"agree": 5, "disagree": 0, "too_close_to_tell": 1}, "mean_difference": -0.0277, "mean_absolute_difference_as_percent_of_the_mean_size": 20.6, "mean_absolute_difference_in_changes_between_members_as_percent_of_their_mean_size": 20.1}, "LAK against r²SCAN": {"on_each_member's_sign": {"agree": 4, "disagree": 0}, "on_each_pair's_order": {"agree": 5, "disagree": 0, "too_close_to_tell": 1}, "mean_difference": -0.0352, "mean_absolute_difference_as_percent_of_the_mean_size": 26.1, "mean_absolute_difference_in_changes_between_members_as_percent_of_their_mean_size": 28.3}, "HSE06 against r²SCAN": {"on_each_member's_sign": {"agree": 3, "disagree": 0}, "on_each_pair's_order": {"agree": 2, "disagree": 0, "too_close_to_tell": 1}, "mean_difference": -0.036, "mean_absolute_difference_as_percent_of_the_mean_size": 22.9, "mean_absolute_difference_in_changes_between_members_as_percent_of_their_mean_size": 29.8}}}, {"quantity": "the Fermi level's depth into the conduction band, in eV", "methods_and_checks": ["Plane-wave PAW calculations in VASP 6.6.1 (our patched build) of ordered supercells with the undoped lattice, on r²SCAN's structures (with rVV10 in a layered host), with no spin–orbit coupling. Our own script unfolds their bands onto the host's. The rise of the absorption edge, or of the Fermi level over the valence edge, missed our check: for 10 donors in oxides and GaN, HSE06's was always above the measured one, by a median of 0.24 eV, or 82%, and the meta-GGAs' by 0.23 to 0.29 eV. It had the right order in 39 of the 41 pairs of one lab's samples that differ by over 0.05 eV. Between two shapes of cell, for 120 donors and acceptors in r²SCAN, the dopant's effect on the Fermi level differed by a median of 0.006 eV (2% of its depth), and for one in ten by over 0.04 eV (9%). Its effect on the mass differed by under 4% of the mass for nine in ten."], "members": [{"member": "0.781% of the C sites (3.8×10²⁰ cm⁻³)", "note": "It takes the site C 2b, beside 4 Si (hexagonal). Another site or form lies close, and the other methods might prefer it. In r²SCAN and TASK it mixes so much with the band that its mass is rough.", "r²SCAN": 0.165, "TASK": 0.184}, {"member": "1.56% of the C sites (7.6×10²⁰ cm⁻³)", "note": "It takes the site C 2b, beside 4 Si (hexagonal). Another site or form lies close, and the other methods might prefer it. In HSE06, r²SCAN, TASK and LAK its effect on the Fermi level is uncertain.", "HSE06": 0.303, "r²SCAN": 0.302, "TASK": 0.35, "LAK": 0.297}, {"member": "2.08% of the C sites (1.0×10²¹ cm⁻³)", "note": "It takes the site C 2b, beside 4 Si (hexagonal). Another site or form lies close, and the other methods might prefer it. In HSE06, r²SCAN, TASK and LAK its effect on the Fermi level is uncertain.", "HSE06": 0.307, "r²SCAN": 0.309, "TASK": 0.353, "LAK": 0.297}, {"member": "2.78% of the C sites (1.3×10²¹ cm⁻³)", "note": "It takes the site C 2b, beside 4 Si (hexagonal). Another site or form lies close, and the other methods might prefer it.", "HSE06": 0.342, "r²SCAN": 0.335, "TASK": 0.377, "LAK": 0.311}], "agreement": {"margin": 0.03, "all methods": {"on_each_member's_sign": {"agree": 4, "disagree": 0}, "on_each_pair's_order": {"agree": 3, "disagree": 0, "too_close_to_tell": 3}}, "TASK against r²SCAN": {"on_each_member's_sign": {"agree": 4, "disagree": 0}, "on_each_pair's_order": {"agree": 3, "disagree": 0, "too_close_to_tell": 3}, "mean_difference": 0.0382, "mean_absolute_difference_as_percent_of_the_mean_size": 13.8, "mean_absolute_difference_in_changes_between_members_as_percent_of_their_mean_size": 17.2}, "HSE06 against r²SCAN": {"on_each_member's_sign": {"agree": 3, "disagree": 0}, "on_each_pair's_order": {"agree": 1, "disagree": 0, "too_close_to_tell": 2}, "mean_difference": 0.002, "mean_absolute_difference_as_percent_of_the_mean_size": 1.1, "mean_absolute_difference_in_changes_between_members_as_percent_of_their_mean_size": null}, "LAK against r²SCAN": {"on_each_member's_sign": {"agree": 3, "disagree": 0}, "on_each_pair's_order": {"agree": 0, "disagree": 0, "too_close_to_tell": 3}, "mean_difference": -0.0137, "mean_absolute_difference_as_percent_of_the_mean_size": 4.3, "mean_absolute_difference_in_changes_between_members_as_percent_of_their_mean_size": null}}}, {"quantity": "the electrons' optical mass, in free electron masses", "methods_and_checks": ["Plane-wave PAW calculations in VASP 6.6.1 (our patched build) of ordered supercells with the undoped lattice, on r²SCAN's structures (with rVV10 in a layered host), with no spin–orbit coupling. Our own script unfolds their bands onto the host's. The masses missed our check against measured plasma energies: for 10 pairs of host and dopant, HSE06's median error was 32%, and the meta-GGAs' 19 to 34%. In HSE06, Mo in In₂O₃ got no mass, and counts as a miss. P in Ge was within 1%, Sn in In₂O₃ about 10% too light, C in GaAs 45% too heavy, and Nb in SrTiO₃ 65% too light. Two labs' masses for Al in ZnO themselves differ by a factor of 1.8. Between two shapes of cell, for 120 donors and acceptors in r²SCAN, the dopant's effect on the Fermi level differed by a median of 0.006 eV (2% of its depth), and for one in ten by over 0.04 eV (9%). Its effect on the mass differed by under 4% of the mass for nine in ten."], "members": [{"member": "0.781% of the C sites (3.8×10²⁰ cm⁻³)", "note": "It takes the site C 2b, beside 4 Si (hexagonal). Another site or form lies close, and the other methods might prefer it. In r²SCAN and TASK it mixes so much with the band that its mass is rough.", "r²SCAN": 0.417, "TASK": 0.414}, {"member": "1.56% of the C sites (7.6×10²⁰ cm⁻³)", "note": "It takes the site C 2b, beside 4 Si (hexagonal). Another site or form lies close, and the other methods might prefer it. In HSE06, r²SCAN, TASK and LAK its effect on the Fermi level is uncertain.", "HSE06": 0.408, "r²SCAN": 0.42, "TASK": 0.399, "LAK": 0.433}, {"member": "2.08% of the C sites (1.0×10²¹ cm⁻³)", "note": "It takes the site C 2b, beside 4 Si (hexagonal). Another site or form lies close, and the other methods might prefer it. In HSE06, r²SCAN, TASK and LAK its effect on the Fermi level is uncertain.", "HSE06": 0.429, "r²SCAN": 0.44, "TASK": 0.423, "LAK": 0.456}, {"member": "2.78% of the C sites (1.3×10²¹ cm⁻³)", "note": "It takes the site C 2b, beside 4 Si (hexagonal). Another site or form lies close, and the other methods might prefer it.", "HSE06": 0.427, "r²SCAN": 0.445, "TASK": 0.432, "LAK": 0.459}], "agreement": {"margin": 0.03, "all methods": {"on_each_member's_sign": {"agree": 4, "disagree": 0}, "on_each_pair's_order": {"agree": 0, "disagree": 0, "too_close_to_tell": 6}}, "TASK against r²SCAN": {"on_each_member's_sign": {"agree": 4, "disagree": 0}, "on_each_pair's_order": {"agree": 0, "disagree": 0, "too_close_to_tell": 6}, "mean_difference": -0.0135, "mean_absolute_difference_as_percent_of_the_mean_size": 3.1, "mean_absolute_difference_in_changes_between_members_as_percent_of_their_mean_size": null}, "HSE06 against r²SCAN": {"on_each_member's_sign": {"agree": 3, "disagree": 0}, "on_each_pair's_order": {"agree": 0, "disagree": 0, "too_close_to_tell": 3}, "mean_difference": -0.0137, "mean_absolute_difference_as_percent_of_the_mean_size": 3.1, "mean_absolute_difference_in_changes_between_members_as_percent_of_their_mean_size": null}, "LAK against r²SCAN": {"on_each_member's_sign": {"agree": 3, "disagree": 0}, "on_each_pair's_order": {"agree": 0, "disagree": 0, "too_close_to_tell": 3}, "mean_difference": 0.0143, "mean_absolute_difference_as_percent_of_the_mean_size": 3.3, "mean_absolute_difference_in_changes_between_members_as_percent_of_their_mean_size": null}}}, {"quantity": "the electrons' optical mass over that of the undoped host's rigid bands with as many, less one, in %", "methods_and_checks": ["Plane-wave PAW calculations in VASP 6.6.1 (our patched build) of ordered supercells with the undoped lattice, on r²SCAN's structures (with rVV10 in a layered host), with no spin–orbit coupling. Our own script unfolds their bands onto the host's. Between two shapes of cell, for 120 donors and acceptors in r²SCAN, the dopant's effect on the Fermi level differed by a median of 0.006 eV (2% of its depth), and for one in ten by over 0.04 eV (9%). Its effect on the mass differed by under 4% of the mass for nine in ten."], "members": [{"member": "0.781% of the C sites (3.8×10²⁰ cm⁻³)", "note": "It takes the site C 2b, beside 4 Si (hexagonal). Another site or form lies close, and the other methods might prefer it. In r²SCAN and TASK it mixes so much with the band that its mass is rough.", "r²SCAN": 3.0, "TASK": 6.0}, {"member": "1.56% of the C sites (7.6×10²⁰ cm⁻³)", "note": "It takes the site C 2b, beside 4 Si (hexagonal). Another site or form lies close, and the other methods might prefer it. In HSE06, r²SCAN, TASK and LAK its effect on the Fermi level is uncertain.", "HSE06": -1.0, "r²SCAN": 0.0, "TASK": -2.0, "LAK": 0.0}, {"member": "2.08% of the C sites (1.0×10²¹ cm⁻³)", "note": "It takes the site C 2b, beside 4 Si (hexagonal). Another site or form lies close, and the other methods might prefer it. In HSE06, r²SCAN, TASK and LAK its effect on the Fermi level is uncertain.", "HSE06": 2.0, "r²SCAN": 3.0, "TASK": 2.0, "LAK": 3.0}, {"member": "2.78% of the C sites (1.3×10²¹ cm⁻³)", "note": "It takes the site C 2b, beside 4 Si (hexagonal). Another site or form lies close, and the other methods might prefer it.", "HSE06": -1.0, "r²SCAN": 1.0, "TASK": 1.0, "LAK": 1.0}], "agreement": {"margin": 8.0, "all methods": {"on_each_member's_sign": {"agree": 0, "disagree": 0, "too_close_to_tell": 4}, "on_each_pair's_order": {"agree": 0, "disagree": 0, "too_close_to_tell": 6}}, "TASK against r²SCAN": {"on_each_member's_sign": {"agree": 0, "disagree": 0, "too_close_to_tell": 4}, "on_each_pair's_order": {"agree": 0, "disagree": 0, "too_close_to_tell": 6}, "mean_difference": 0.0, "mean_absolute_difference_as_percent_of_the_mean_size": null, "mean_absolute_difference_in_changes_between_members_as_percent_of_their_mean_size": null}, "HSE06 against r²SCAN": {"on_each_member's_sign": {"agree": 0, "disagree": 0, "too_close_to_tell": 3}, "on_each_pair's_order": {"agree": 0, "disagree": 0, "too_close_to_tell": 3}, "mean_difference": -1.33, "mean_absolute_difference_as_percent_of_the_mean_size": null, "mean_absolute_difference_in_changes_between_members_as_percent_of_their_mean_size": null}, "LAK against r²SCAN": {"on_each_member's_sign": {"agree": 0, "disagree": 0, "too_close_to_tell": 3}, "on_each_pair's_order": {"agree": 0, "disagree": 0, "too_close_to_tell": 3}, "mean_difference": 0.0, "mean_absolute_difference_as_percent_of_the_mean_size": null, "mean_absolute_difference_in_changes_between_members_as_percent_of_their_mean_size": null}}}, {"quantity": "the lattice's mean linear strain over the dopants' density, in Å³", "methods_and_checks": ["r²SCAN in VASP 6.6.1 (our patched build): the stress of an ordered supercell, relaxed at the undoped lattice, over the host's stiffness. Against measured lattices, for 17 dopants in Si, Ge, diamond, GaAs, GaSb and two oxides, the median error in the strain over the dopants' density was 0.25 Å³, or 9%, with every sign right, which passed our check. In those oxides, Nb's in SrTiO₃ was 1% too large, and Sn's in In₂O₃ 37% too small. It has no layered host."], "members": [{"member": "0.781% of the C sites (3.8×10²⁰ cm⁻³)", "note": "It takes the site C 2b, beside 4 Si (hexagonal). Another site or form lies close, and the other methods might prefer it. In r²SCAN and TASK it mixes so much with the band that its mass is rough.", "r²SCAN": 5.16}, {"member": "1.56% of the C sites (7.6×10²⁰ cm⁻³)", "note": "It takes the site C 2b, beside 4 Si (hexagonal). Another site or form lies close, and the other methods might prefer it. In HSE06, r²SCAN, TASK and LAK its effect on the Fermi level is uncertain.", "r²SCAN": 5.18}, {"member": "2.08% of the C sites (1.0×10²¹ cm⁻³)", "note": "It takes the site C 2b, beside 4 Si (hexagonal). Another site or form lies close, and the other methods might prefer it. In HSE06, r²SCAN, TASK and LAK its effect on the Fermi level is uncertain.", "r²SCAN": 5.17}, {"member": "2.78% of the C sites (1.3×10²¹ cm⁻³)", "note": "It takes the site C 2b, beside 4 Si (hexagonal). Another site or form lies close, and the other methods might prefer it.", "r²SCAN": 5.24}, {"member": "6.25% of the C sites (3.0×10²¹ cm⁻³)", "note": "It takes the site C 2b, beside 4 Si (hexagonal). Another site or form lies close, and the other methods might prefer it. In HSE06, r²SCAN, TASK and LAK its carriers are neither clearly free nor clearly bound. In HSE06, r²SCAN, TASK and LAK a band edge isn't well defined.", "r²SCAN": 5.25}]}]}